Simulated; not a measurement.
{"what": "The least recoil energy that knocks Ru off a surface, as in sputtering and in the ion step of plasma atomic layer etching", "surface": "bare Ru(0001), then modified (added O: 12 in the cell, or 15.9 per nm²)", "kick": "It's given to the Ru atom, along the outward normal.", "series": "Other records change the material, its ending, the modifier, its coverage, the kicked atoms or the angle.", "method": "Born–Oppenheimer molecular dynamics in plane-wave PAW DFT, with r²SCAN in VASP, a cutoff of 400 eV and no dipole correction. It has a shifted 2×2 mesh, Gaussian smearing of 0.2 eV, whose free energy it follows, and the PAW files O and Ru.", "search": "The kicked atoms are given one common velocity, and the rest start still, at 0 K. Velocity Verlet moves them on VASP's forces, with no thermostat and a time step that keeps each move under about 0.1 Å. As bonds stretch, the electrons are solved again from spin-polarised starts, and a lower state is taken. A trial near the threshold then goes back to about where that state became the lower. The energy that it still gains is added to the outward motion of the kicked atoms and their ligands. A trial ends once the leading atom has turned back, or has come clear, with whatever it carries, by 2.5 Å more than the covalent radii's sum and at least 4 Å, or by 0.8 Å less once it's over the whole slab and pulled by under 0.2 eV/Å. One that does neither in 1.6 ps or 700 steps, or that nears the slab's next image, counts as not leaving. One that is clear counts as leaving if it has energy to spare. That is its kinetic energy along the normal, less the binding that remains and the numerical drift of the total energy, of which a hot molecule, or one with atoms that weren't kicked, is charged only its rise's share. The binding comes from the slab and the fragment calculated apart, each neutral and as it stands. Kicks are tried until one that takes it off and one that doesn't lie within 6%. That assumes that a stronger kick never does less, which can fail where the atom runs into others or can take them with it. Where that seemed likely, a weaker kick was tried too.", "limits": "This is one site and one direction, and counts only the first flight. What leaves is taken to be neutral, and the electrons stay in their lowest state that was found. Their total spin is free to change, which a real flight may be too quick for, and would then cost more. There are no vibrations, which would spread the threshold, and no spin–orbit coupling, which would lower it for a heavy open-shell atom. It isn't the ion energy at which sputtering begins, since an ion passes on only part of its energy, and that has to be turned outwards.", "check_against_measurements": "Three thresholds in r²SCAN were checked against electron-beam damage. A threshold's largest part is the energy to free an atom, which was checked by 24 elements' cohesive energies, without zero-point or spin–orbit terms. In r²SCAN those are a mean of 0.36 eV (6%) off, and the differences between elements 0.51 eV (25%), of which 94% have the right sign. The three thresholds meet the marks that were set beforehand, but those differences miss theirs, of 20%, so a comparison between elemental solids is rough. Ru's own cohesive energy is 6.36 eV, 5.7% under the measured one (Kittel, 2005). Its bonds to other elements weren't checked.", "slab": "Ru₆₀O₁₂, over 76 Å². The slab was cut from the bulk crystal, with 5 atomic layers. The lowest 2 are held at the bulk's places. The modified layer is the lowest, in r²SCAN+rVV10 in our DFT code, of those that learned potentials proposed after 24,346 trial structures. A plasma leaves a layer that is less ordered, and often thicker. Its lattice is r²SCAN+rVV10's, from our DFT code. Its free atoms were relaxed in r²SCAN in VASP, to a largest force of 0.02 eV/Å.", "threshold_in_r²SCAN": {"eV": 9.13, "between_eV": [8.89, 9.373], "found": "as the middle of those two kicks, to within 2.6%", "the_Ru_leaves_just_above_it_as": "Ru", "ratio_to_the_frozen_removal_energy": 1.03}, "the_kicked_atoms": {"about": "In r²SCAN, before the kick. Bonds are judged by distance, up to 1.25 times the covalent radii's sum, but none is counted between a compound's cations, and only one for an H on a non-metal. Bader's charges scatter by about 0.1 e between like atoms.", "kicked_mass_Da": 101.1, "depth_of_the_Ru_under_the_highest_atom_Å": 1.21, "bonds_to_the_rest_Å": {"Ru–Ru": [2.7, 2.7, 2.7, 2.7, 2.7, 2.7, 2.71, 2.71, 2.71], "Ru–O": [1.97, 1.97, 1.97]}, "in_the_way": "Going straight, a kicked Ru would pass 1.56 Å from O 70. They're 1.97 Å apart at rest, and their covalent radii sum to 2.12. So it probably has to squeeze past, and the threshold may not be a measure of its bonds alone.", "Bader_charges_e": {"the_kicked_Ru": 0.69, "mean_of_the_atoms_that_hold_it": {"O": -0.7, "Ru": 0.46}}}, "frozen_removal_energy": {"about": "The energy to take the kicked atoms far away with every atom frozen, theirs and the slab's, as single points on the r²SCAN structure. The slab and the free atoms are each neutral, and each the lowest that a few starting spins led to. The other methods start from r²SCAN's electronic states, and only rVV10 has long-range dispersion. Nothing relaxes, so it's more than a desorption energy.", "eV": {"r²SCAN": 8.89, "r²SCAN+rVV10": 9.33, "PBEsol": 10.43, "RPBE": 7.72}, "the_methods": "agree that it costs energy", "spread_eV": 2.71, "spread_%_of_r²SCAN's": 30.5, "moments_in_r²SCAN_μB": {"free Ru": 4, "the slab that is left": 0.02}}, "trials_in_r²SCAN": [{"kick_eV": 8.89, "outcome": "the Ru turned back", "after_fs": 455, "steps_calculated": 161, "highest_rise_Å": 4.72, "gained_by_changes_of_spin_state_eV": 0.21, "drift_of_the_total_energy_%_of_the_kick": 2.2}, {"kick_eV": 9.373, "outcome": "Ru leaves", "after_fs": 273, "steps_calculated": 102, "highest_rise_Å": 5.25, "kinetic_energy_along_the_normal_eV": 0.36, "binding_that_remains_eV": 0.42, "spare_eV": 0.04, "gained_by_changes_of_spin_state_eV": 0.25, "drift_of_the_total_energy_%_of_the_kick": -1.0}, {"kick_eV": 9.889, "outcome": "Ru leaves", "after_fs": 190, "steps_calculated": 77, "highest_rise_Å": 4.87, "kinetic_energy_along_the_normal_eV": 1.21, "binding_that_remains_eV": 0.47, "spare_eV": 0.58, "gained_by_changes_of_spin_state_eV": 0.05, "drift_of_the_total_energy_%_of_the_kick": 1.6}, {"kick_eV": 11.0, "outcome": "Ru leaves", "after_fs": 166, "steps_calculated": 71, "highest_rise_Å": 4.9, "kinetic_energy_along_the_normal_eV": 2.15, "binding_that_remains_eV": 0.54, "spare_eV": 1.42, "gained_by_changes_of_spin_state_eV": 0.2, "drift_of_the_total_energy_%_of_the_kick": 1.7}, {"kick_eV": 12.74, "outcome": "Ru leaves", "after_fs": 143, "steps_calculated": 56, "highest_rise_Å": 4.78, "kinetic_energy_along_the_normal_eV": 3.06, "binding_that_remains_eV": 0.52, "spare_eV": 2.48, "gained_by_changes_of_spin_state_eV": 0.12, "drift_of_the_total_energy_%_of_the_kick": 0.5}], "least_energy_of_a_particle_that_could_give_the_kick": {"about": "By the kinematics of one elastic head-on collision, from the r²SCAN threshold. They hold only for one direct hit from behind the atom, as by an electron that has crossed a thin foil, and aren't thresholds for a plasma's ions.", "an_ion_eV": {"He": 62.3, "Ne": 16.5, "Ar": 11.2, "Kr": 9.21, "Xe": 9.29}, "an_electron_keV": 320.0}, "tests_of_the_method": {"The frozen removal energy in r²SCAN on a shifted 4×4 mesh": {"eV": 8.92, "difference_eV": 0.03, "difference_%": 0.4}}, "structure": {"about": "In Å, with atoms counted from 0.", "cell": [[9.343, 0.0, 0.0], [-4.671, 8.091, 0.0], [0.0, 0.0, 23.8]], "symbols": ["Ru", "Ru", "Ru", "Ru", "Ru", "Ru", "Ru", "Ru", "Ru", "Ru", "Ru", "Ru", "Ru", "Ru", "Ru", "Ru", "Ru", "Ru", "Ru", "Ru", "Ru", "Ru", "Ru", "Ru", "Ru", "Ru", "Ru", "Ru", "Ru", "Ru", "Ru", "Ru", "Ru", "O", "Ru", "Ru", "Ru", "Ru", "Ru", "Ru", "Ru", "Ru", "Ru", "O", "Ru", "Ru", "Ru", "Ru", "Ru", "Ru", "Ru", "Ru", "Ru", "O", "Ru", "Ru", "Ru", "Ru", "Ru", "Ru", "Ru", "Ru", "Ru", "O", "O", "O", "O", "O", "O", "O", "O", "O"], "positions": [[-1.557, 5.394, 2.0], [3.114, 0.0, 2.0], [0.779, 1.348, 2.0], [0.779, 4.045, 2.0], [0.779, 6.742, 2.0], [3.114, 2.697, 2.0], [3.114, 5.394, 2.0], [7.786, 0.0, 2.0], [5.45, 1.348, 2.0], [5.45, 4.045, 2.0], [-3.893, 6.742, 2.0], [-1.557, 2.697, 2.0], [-0.779, 4.045, 4.126], [-0.779, 6.742, 4.126], [1.557, 0.0, 4.126], [1.557, 2.697, 4.126], [1.557, 5.394, 4.126], [3.893, 1.348, 4.126], [3.893, 4.045, 4.126], [3.893, 6.742, 4.126], [6.228, 0.0, 4.126], [6.228, 2.697, 4.126], [-3.114, 5.394, 4.126], [-0.779, 1.348, 4.126], [-1.558, 5.393, 6.24], [3.114, -0.001, 6.24], [0.778, 6.742, 6.24], [-0.777, 4.049, 8.386], [-0.777, 6.746, 8.386], [1.559, 5.397, 8.386], [-1.558, 5.393, 10.603], [3.114, -0.001, 10.603], [0.778, 6.741, 10.603], [3.893, 4.045, 11.808], [0.778, 1.348, 6.24], [5.449, -4.046, 6.24], [3.114, 2.696, 6.24], [1.559, 0.003, 8.386], [1.559, 2.7, 8.386], [3.895, 1.352, 8.386], [0.778, 1.347, 10.603], [5.449, -4.047, 10.603], [3.114, 2.696, 10.603], [3.893, 1.349, 11.808], [3.114, 5.393, 6.24], [7.785, -0.001, 6.24], [5.449, 6.742, 6.24], [3.895, 4.049, 8.386], [3.895, 6.746, 8.386], [6.23, 5.397, 8.386], [3.113, 5.393, 10.603], [7.785, -0.001, 10.603], [5.449, 6.741, 10.603], [6.229, 2.697, 11.808], [5.449, 1.348, 6.24], [10.121, -4.046, 6.24], [7.785, 2.696, 6.24], [6.23, 0.003, 8.386], [6.23, 2.7, 8.386], [8.566, 1.352, 8.386], [5.449, 1.347, 10.603], [10.12, -4.047, 10.603], [7.785, 2.696, 10.603], [8.564, 1.349, 11.808], [8.564, -1.348, 11.808], [-0.778, 6.743, 11.808], [1.557, 2.697, 11.808], [1.557, 0.0, 11.808], [6.229, -2.697, 11.808], [8.564, 4.046, 11.808], [-3.114, 5.394, 11.808], [6.229, 0.0, 11.808]], "held_atoms": [0, 1, 2, 3, 4, 5, 6, 7, 8, 9, 10, 11, 12, 13, 14, 15, 16, 17, 18, 19, 20, 21, 22, 23], "kicked_atoms": [30], "direction_of_the_kick": [0, 0, 1], "moves_of_over_0.2_Å_by_the_end_of_the_trial_at_9.373_eV": {"Ru 30": [0.01, 0.02, 5.25]}}, "run_times": ["r²SCAN relaxation in VASP (72 atoms): 2,486 s on 32 vCPUs (AMD EPYC).", "single point in VASP (r²SCAN), 8 runs (71 to 72 atoms): 362 to 1,305 s each on 32 vCPUs (AMD EPYC, Intel Xeon).", "single points of a free atom or molecule in VASP, in several spin states (r²SCAN) (1 atoms): 631 s on 16 vCPUs (AMD EPYC).", "a leg of a r²SCAN trajectory in VASP, 27 runs (72 atoms): 2,966 to 12,085 s each on 32 vCPUs (AMD EPYC, Intel Xeon).", "single points in VASP (r²SCAN, r²SCAN+rVV10, PBEsol, RPBE), 2 runs (71 to 72 atoms): 449 to 490 s each on 32 vCPUs (AMD EPYC).", "single points of a free atom or molecule in VASP, in several spin states (r²SCAN, r²SCAN+rVV10, PBEsol, RPBE) (1 atoms): 620 s on 16 vCPUs (AMD EPYC).", "r²SCAN single point in VASP, with Bader's charges by critic2 (72 atoms): 313 s on 32 vCPUs (Intel Xeon)."]}